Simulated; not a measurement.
{"formula": "SnTe", "space_group": "Fm-3m", "property": "dilute substitutional solute", "of": {"solute": "Mn"}, "method": {"name": "r²SCAN+rVV10 supercell, relaxed in a fixed cell and corrected for its strain", "program": "dft", "known_error": "In pure non-magnetic metals, plain r²SCAN missed 22 measured heats of solution by 0.13 eV on average and up to 0.5, 32 changes of volume by 0.6 Å³ and up to 3.8, with transition metals' the worst, and 18 bindings with a vacancy by 0.07 eV and up to 0.2, and all three heats at saturation were 0.3 to 0.7 eV too high; no compound was checked."}, "notes": ["One atom of Mn took the place of one of Sn or Te in a supercell of 64 atoms that repeats every 12.7 Å, and the atoms were relaxed in the fixed cell. Each of two unlike sites was calculated.", "The values leave out spin–orbit coupling.", "The remaining notes are on the crystal's structure and ground state.", "The ground state's two gaps alone don't show whether spin–orbit coupling has inverted the bands."], "caution": "Some of these results are doubtful; see the notes after them.", "structure": {"cell": {"a": 6.328}, "sites": [["Sn", "4a", 0, 0, 0], ["Te", "4b", 0.5, 0.5, 0.5]], "relaxed_in": "r²SCAN+rVV10", "starting_structure": "a measured one from the Crystallography Open Database"}, "values": {"replaces": "Sn", "heat_of_solution_from_its_element_eV": -0.73, "chemical_potential_of_the_replaced_atom_for_that_heat_from_its_element_eV": -0.49, "heat_of_solution_at_saturation_eV": 0.33, "change_of_volume_Å3_per_solute_atom": -15.0, "solute_moment_μB": 4.5}, "ground_state": {"method": "r²SCAN+rVV10", "program": "dft", "energy_above_hull_meV_per_atom": 0, "magnetic_order": "none"}, "notes_on_the_results": {"notes": ["Its heat of solution on Sn is −0.73 eV, counted from antiferromagnetic δ-Mn (space group Im-3m, lower in r²SCAN+rVV10 than its usual form), so dissolving it gives off heat. That is for the growth of the host that favours the solute most, with a chemical potential, counted from the element at 0 K, of −0.49 eV for Sn, in equilibrium with solid Sn₄Te₅ (structure by analogy). The heat would be 2.23 eV on Te, in the growth that favours each. So those differences needn't be site preferences. The Mn prefers the site of Sn to that of Te by 3.45 eV where the host is grown poorest in Sn, and the site of Sn to that of Te by 2.46 eV where it is poorest in Te. At saturation the heat on Sn is 0.33 eV, with chemical potentials, counted from the elements at 0 K, of −0.57 eV for Mn and 0.00 eV for Sn, in equilibrium with solid MnTe from our own calculations. That heat depends on how stable solid MnTe really is, for which only a predicted structure was used. The higher the heat at saturation, the less dissolves.", "With the Mn on Sn, relaxing moves the nearest atoms: 6 Te by 0.15 Å inwards. The Mn stays on the site, and as nearest neighbours has 6 Te at 3.02 Å. By the cell's stress and the host's bulk modulus, each atom of Mn would shrink the crystal by 15.0 Å³, or 47% of a mean atom's volume. For the fixed cell's strain, 0.01 eV has been taken off its energy there. The Mn has a moment of 4.54 μB. A real solute's may fluctuate or be screened, which this calculation can't show, and its size and heat depend on it. The cell has a net moment of 4.97 μB, along the solute's.", "On Te the Mn would change the volume by −26.2 Å³, has a moment of 4.58 μB, and has 6 Sn at 2.98 Å.", "No site between the atoms was calculated. Each cell was relaxed again after the Mn had been pushed 0.3 Å off its place, so that no symmetry could hold it. That gained no more than 0.02 eV. A lower form may still have been missed. Zero-point motion and the entropy of vibrations are left out.", "Only the neutral solute was calculated. The host's bands only touch or overlap slightly, so the real crystal may have a gap, and a charged solute may then cost less.", "The remaining notes are on the crystal's structure and ground state.", "The ground state's bands, in r²SCAN+rVV10, touch or overlap only slightly, and that functional can close a real gap."]}, "run_times": {"this_property": ["Choice of a supercell: 4 s on 16 vCPUs (AMD EPYC).", "r²SCAN+rVV10 single point (2 atoms, 864 k-points): 3 s on 4 vCPUs (Intel Xeon 6975P-C).", "r²SCAN+rVV10 single point, 2 runs (2 atoms, 864 k-points): 5 to 7 s each on 4 vCPUs (AMD EPYC).", "r²SCAN+rVV10 single point, 7 runs (64 atoms): from 45 s (2×2×2 k-mesh, spin-polarised) to 2.5 min (3×3×3 k-mesh, spin-polarised) on 16 vCPUs (AMD EPYC), summing to 9.6 min.", "r²SCAN+rVV10 relaxation in a fixed cell, 9 runs (64 atoms, 2×2×2 k-mesh): from 22 s (3 steps) to 2.9 min (spin-polarised, 8 steps) on 16 vCPUs (AMD EPYC), summing to 11 min.", "Together these used 5.6 vCPU-hours.", "Its runs, timed or not, include those on the perfect crystal, but not any shared ones behind its elements' energies and its competing phases."]}}